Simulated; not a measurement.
{"formula": "InAlSb2", "space_group": "I-42d", "property": "infrared spectrum", "method": {"name": "r²SCAN+rVV10, from the harmonic vibrations at Γ and the Born charges, with the response to a field in r²SCAN", "program": "dft", "known_error": "In our tests of r²SCAN on 200 measured infrared and Raman lines of 41 crystals, half of the frequencies were within 1.6% and nine in ten within 7%, soft ones worst, but no intensity was compared with a measurement."}, "notes": ["By symmetry, the optical modes are A1 + 3B1, seen in Raman spectra alone; 3B2 + 6E, seen in both Raman and infrared spectra; and 2A2, seen in neither.", "The lines are at their harmonic, transverse frequencies. Stability away from Γ wasn't calculated. Only some are described one by one, mostly the strongest. Intensities are areas, averaged over directions and for a mole of the formula as it's written. A relative one has the largest as 100, and is null where symmetry forbids the line. Brackets give the direction of the field that is absorbed. Only the main shares of the kinetic energy are given. A line with no motion named may still stretch bonds.", "The values leave out spin–orbit coupling.", "The remaining notes are on the crystal's structure and ground state.", "Without spin–orbit coupling, a narrow gap in r²SCAN+rVV10 of a compound of Sb, Te, Hg or Tl can be too wide as well as too narrow.", "With spin–orbit coupling a gap in r²SCAN+rVV10 is usually too narrow, so it needn't be nearer the real one than the gap without."], "values": {"infrared_active_lines": 9, "strongest_line_cm-1": 306, "its_intensity_km_per_mol": 334, "total_intensity_km_per_mol": 702, "highest_polar_longitudinal_frequency_cm-1": 320, "lines": [{"frequency_cm-1": 48, "symmetry": "E (⊥ c)", "relative_intensity": 0, "raman_active": true, "kinetic_energy": "Sb 51%, In 45%"}, {"frequency_cm-1": 162, "symmetry": "E (⊥ c)", "relative_intensity": 15, "raman_active": true, "kinetic_energy": "In 64%, Sb 33%", "motion": "stretches In–Sb"}, {"frequency_cm-1": 175, "symmetry": "E (⊥ c)", "relative_intensity": 18, "raman_active": true, "kinetic_energy": "Sb 52%, In 48%", "motion": "stretches In–Sb"}, {"frequency_cm-1": 177, "symmetry": "B2 (∥ c)", "relative_intensity": 16, "raman_active": true, "kinetic_energy": "Sb 59%, In 41%", "motion": "stretches In–Sb"}, {"frequency_cm-1": 291, "symmetry": "E (⊥ c)", "relative_intensity": 5, "raman_active": true, "kinetic_energy": "Al 88%", "motion": "stretches Al–Sb"}, {"frequency_cm-1": 306, "symmetry": "E (⊥ c)", "relative_intensity": 100, "raman_active": true, "kinetic_energy": "Al 85%", "motion": "stretches Al–Sb"}, {"frequency_cm-1": 310, "symmetry": "B2 (∥ c)", "relative_intensity": 53, "raman_active": true, "kinetic_energy": "Al 81%, Sb 19%", "motion": "stretches Al–Sb"}, {"frequency_cm-1": 318, "symmetry": "B1", "relative_intensity": null, "raman_active": true, "kinetic_energy": "Al 93%", "motion": "stretches Al–Sb"}], "all_absorbing_lines_cm-1": [48, 71, 82, 162, 175, 177, 291, 306, 310], "their_relative_intensities": [0, 2, 2, 15, 18, 16, 5, 100, 53]}, "structure": {"cell": {"a": 6.335, "c": 12.638}, "sites": [["In", "4a", 0, 0, 0], ["Al", "4b", 0, 0, 0.5], ["Sb", "8d", 0.271, 0.25, 0.125]], "relaxed_in": "r²SCAN+rVV10", "starting_structure": "a calculated one from the Alexandria database"}, "ground_state": {"method": "r²SCAN+rVV10", "program": "dft", "energy_above_hull_meV_per_atom": 0, "magnetic_order": "none"}, "notes_on_the_results": {"notes": ["The Born charges, as means over directions and each element's atoms, are 2.25 for In, 1.84 for Al and −2.04 for Sb."]}, "run_times": {"this_property": ["r²SCAN+rVV10 finite-difference Γ-point phonons with their ground state (8 atoms, 5×5×5 k-mesh): 1.8 min on 16 vCPUs (AMD EPYC).", "r²SCAN DFPT permittivity and Born charges with their ground state (8 atoms, 5×5×5 k-mesh, 10×10×10 k-mesh for the field's response in a reduced basis): 2.9 min on 16 vCPUs (AMD EPYC).", "Together these used 74 vCPU-minutes."]}}